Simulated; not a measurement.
{"formula": "Zr2VNi9", "space_group": "P4/mmm", "property": "plasma frequency and Fermi velocity", "method": {"name": "r²SCAN", "program": "The DFT code and BoltzTraP2 26.3.1", "known_error": "In our tests on 28 metals, its plasma frequencies missed the measured ones by 13% in the median and were mostly too high, most of all in the magnets Fe and FeSn, at 1.7 and 2.6 times the measured."}, "notes": ["BoltzTraP2 interpolated the bands from 355 irreducible k-points. The sums over the Fermi surface are at 300 K, without spin–orbit coupling. The plasma frequency is Drude's, unscreened. All electrons are taken to have one mean free path λ, which isn't calculated. Correlations that make electrons heavier are left out.", "These are the figures of the magnetic order that is given, and can change much with that order.", "The remaining notes are on the crystal's structure and ground state.", "r²SCAN can give a metal moments that are too large, or that the real one lacks, and can choose the wrong order."], "caution": "The crystal's structure or ground state is in some doubt; see the notes after the results.", "structure": {"cell": {"a": 3.665, "c": 10.929}, "sites": [["Zr", "2g", 0, 0, 0.3274], ["V", "1a", 0, 0, 0], ["Ni", "1c", 0.5, 0.5, 0], ["Ni", "2e", 0, 0.5, 0.5], ["Ni", "2h", 0.5, 0.5, 0.3281], ["Ni", "4i", 0, 0.5, 0.1554]], "relaxed_in": "r²SCAN", "starting_structure": "a calculated one from the Alexandria database"}, "values": {"plasma_frequency_eV": 2.32, "rms_fermi_velocity_1e5_m_per_s": 2.61, "resistivity_times_mean_free_path_1e-16_ohm_m2": 32.4, "lowest_plasma_frequency_eV": 1.84, "highest_plasma_frequency_eV": 2.53, "resistivity_times_mean_free_path_along_best_axis_1e-16_ohm_m2": 26.4, "resistivity_times_mean_free_path_along_worst_axis_1e-16_ohm_m2": 60.0, "spin_polarisation_of_current_percent": -2}, "ground_state": {"method": "r²SCAN", "program": "dft", "energy_above_hull_meV_per_atom": 68, "magnetic_order": "ferromagnetic", "kind_of_order_is_decided_in_this_method": false}, "notes_on_the_results": {"notes": ["The plasma frequency is 2.53 eV in the ab plane and 1.84 along c, with a root mean square of 2.32.", "The resistivity times λ is 26.4 × 10⁻¹⁶ Ω m² in the ab plane and 60.0 along c, with a harmonic mean of 32.4.", "The mean plasma frequency is 1.62 eV for the majority spin and 1.66 eV for the minority spin, which add in squares. In these sums the two spins have 0.35 and 0.02 states per eV and atom, with root-mean-square velocities of 1.87 and 8.31 × 10⁵ m/s. With one relaxation time, the current's spin polarisation is 2%, in favour of the minority spin.", "The remaining notes are on the crystal's structure and ground state.", "The magnetic order is undecided, since the lowest states are too close to rank with confidence."]}, "run_times": {"this_property": ["r²SCAN single point with band energies, 5 runs (12 atoms, 800 k-points, spin-polarised): from 31 s (bands at 140 k-points) to 68 s (bands at 320 k-points) on 16 vCPUs, summing to 3.4 min.", "BoltzTraP2, band interpolation and Boltzmann transport, 3 runs (12 atoms, 11 bands): from 12 s (60 irreducible k-points) to 21 s (140 irreducible k-points) on 4 vCPUs (AMD EPYC), summing to 51 s.", "Together these used 58 vCPU-minutes."]}}